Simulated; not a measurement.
{"formula": "Li4CoF7", "space_group": "Imm2", "property": "band gap", "method": {"name": "HSE06, without phonons or spin–orbit coupling", "program": "dft", "known_error": "In our tests on 44 magnetic insulators of 3d metals, HSE06 missed the measured gap, mostly an edge of absorption, by 0.7 eV on average, and was usually too wide."}, "notes": ["Whether the gap is direct is judged in the zone of the magnetic cell, which is twice as large as the crystal's primitive cell and folds its bands.", "Excitations within a partly filled d shell can absorb light far below this gap.", "The remaining notes are on the crystal's structure and ground state.", "r²SCAN+U can choose the wrong magnetic order, or give one to a crystal that really has none.", "With a U, an order of the d orbitals can distort a crystal far more than it really does."], "structure": {"cell": {"a": 5.786, "b": 5.844, "c": 8.274}, "sites": [["Li", "4c", 0.253, 0, 0], ["Li", "4d", 0, 0.2507, 0.2543], ["Co", "2a", 0, 0, 0.6278], ["F", "2a", 0, 0, 0.3905], ["F", "2a", 0, 0, 0.8643], ["F", "2b", 0, 0.5, 0.375], ["F", "8e", 0.2317, 0.2361, 0.6273]], "relaxed_in": "r²SCAN+U (U = 2.3 eV on Co)", "starting_structure": "a calculated one, made by putting other elements into a structure from the Materials Project or the Crystallography Open Database and relaxing it with the learned potential PET-OMat"}, "values": {"band_gap_eV": 4.15, "gap_type": "direct", "least_direct_gap_eV": 4.15, "sizes_of_the_largest_moments_within_atomic_spheres_μB": {"Co": 3.25}}, "ground_state": {"method": "r²SCAN+U", "program": "dft", "energy_above_hull_meV_per_atom": 42, "band_gap_eV": 2.52, "magnetic_order": "antiferromagnetic"}, "notes_on_the_results": {"notes": ["The remaining notes are on the crystal's structure and ground state.", "The crystal's structure is within 0.1 Å of space group F-43m.", "The crystal's relaxation began in space group F-43m with 12 atoms in the primitive cell, and didn't keep that symmetry."]}, "run_times": {"this_property": ["HSE06 single point with band energies (24 atoms, 30 k-points, bands at 4 k-points, spin-polarised): 43 s on 16 vCPUs (AMD EPYC)."]}}